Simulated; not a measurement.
{"formula": "Pr2Ir3Ge5", "space_group": "Ibam", "property": "orbital make-up of the electronic states", "method": {"name": "r²SCAN, with Löwdin's projections of the states", "program": "our DFT code", "known_error": "In our tests on 61 crystals, our DFT code and VASP agreed within 0.05 eV on a centre and 1 point on a share nine times in ten, but another choice of orbitals often changes a share by 10 to 60% of itself, and typically moves a centre by 0.1 eV, or by 0.3 for an early metal's d and 0.7 for a metal's p."}, "notes": ["Our DFT code projects the states on free atoms' orbitals, made orthogonal by Löwdin's method, and our own script averages over energy, so counts and shares are approximate.", "A shell's centre is the mean energy of the middle 80% of its filled states, over all its element's atoms, and its marks are the means around their 10% and 90% points. Its count includes its share of the bonds, so a formally empty shell has one too.", "Energies are from the Fermi level, and states are counted down to −12 eV, or −17 for Pr 5d, Ge 4s and Ge 4p. A shell may have gaps between its marks, so its centre is a mean and needn't be a level. Weight in a distant band can pull a mark far out, and the centre too.", "Densities of states are of both spins, and are converged to about 5%, except beside narrow peaks and in dips. Those at the Fermi level are averaged over about 0.1 eV, so beside a steep edge they take in its tail.", "The rest of the states lies in shells that aren't named, such as most elements' outer s, or in no orbital, as between the atoms. Most metals' empty p shells aren't projected on, so their neighbours' counts and shares take in part of that weight.", "The d shell of Pr is wide enough to take in part of the neighbours' states, so its weight in the filled states and at the Fermi level can be too high.", "These states are calculated without spin–orbit coupling, which would split Ir 5d.", "The remaining notes are on the crystal's structure and ground state.", "Pr is calculated as trivalent, with its 4f electrons held in the core, so their moment and levels are left out. Its PAW file is pslibrary's, regenerated with an added f projector that was set by agreement with VASP.", "The ground state's values with spin–orbit coupling are our DFT code's without it, plus the changes that VASP finds in r²SCAN, since our DFT code can't add it with our PAW files that hold 4f electrons in the core."], "values": {"filled_shells": {"Pr 5d": {"electrons_per_atom": 2.3, "centre_eV": -2.85, "lower_mark_eV": -8.3, "upper_mark_eV": -0.5}, "Ir 5d": {"electrons_per_atom": 8.1, "centre_eV": -3.16, "lower_mark_eV": -5.5, "upper_mark_eV": -1.3}, "Ge 4s": {"electrons_per_atom": 1.4, "centre_eV": -9.21, "lower_mark_eV": -11.6, "upper_mark_eV": -4.0}, "Ge 4p": {"electrons_per_atom": 2.7, "centre_eV": -3.81, "lower_mark_eV": -7.5, "upper_mark_eV": -0.9}}, "states_at_the_fermi_level_per_eV_per_atom": 0.35, "mean_states_per_eV_per_atom_in_ranges_from_the_fermi_level": {"−1.5 to 0 eV": 0.47, "−0.3 to 0 eV": 0.4, "0 to 0.3 eV": 0.41, "0 to 1.5 eV": 0.29}, "shares_at_the_fermi_level_percent": {"Ge 4p": 33, "Ir 5d": 31, "Pr 5d": 25, "Ge 4s": 4, "the rest": 6}, "states_at_the_fermi_level_per_eV_per_atom_of_its_element": {"Pr 5d": 0.44, "Ir 5d": 0.36, "Ge 4s": 0.03, "Ge 4p": 0.23}}, "structure": {"cell": {"a": 10.222, "b": 11.949, "c": 6.114}, "sites": [["Pr", "8j", 0.2296, 0.3682, 0], ["Ir", "4a", 0, 0, 0.25], ["Ir", "8j", 0.1102, 0.6405, 0], ["Ge", "4b", 0.5, 0, 0.25], ["Ge", "8g", 0, 0.2267, 0.25], ["Ge", "8j", 0.158, 0.1011, 0]], "relaxed_in": "r²SCAN", "starting_structure": "a calculated one from the Materials Project"}, "ground_state": {"method": "r²SCAN", "program": "our DFT code", "energy_above_hull_meV_per_atom": 0, "magnetic_order_without_4f_moments": "none"}, "notes_on_the_results": {"notes": ["Within 1.5 eV of the Fermi level the density of states, per eV and atom and averaged over about 0.1 eV, is highest (0.62) at the lower end of that range. Within 1.5 eV of the Fermi level it is lowest (0.14) at +0.65 eV."]}, "run_times": {"this_property": ["Our DFT code, r²SCAN single point with density of states (20 atoms, 7×7×7 k-mesh, 13×13×13 k-mesh for the density of states): 3.2 min on 16 vCPUs (AMD EPYC)."]}}